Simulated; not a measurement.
{"formula": "LiGaGeO4", "space_group": "R-3", "property": "band gap", "method": {"name": "HSE06, without phonons or spin–orbit coupling, but for the values that name the coupling", "program": "dft", "known_error": "In our tests on crystals other than halides to which it gave 4 to 6 eV, HSE06 missed 14 measured band gaps by 0.4 eV on average, nearly always too narrow, and 28 edges of absorption by as much, either way."}, "notes": ["HSE06's band edges were sought on its k-mesh, at points where the ground state's bands lie at or near their edges, and where its own levels pointed to a narrower gap. So a place that symmetry doesn't fix is usually taken from those bands, and is only rough.", "Coordinates of k are in the reciprocal axes of the conventional cell.", "The remaining notes are on the crystal's structure and ground state.", "A real form can lie above another if it is made at high pressure or temperature. DFT can also misrank two forms, as r²SCAN puts rutile above anatase, and hcp Co above bcc."], "values": {"band_gap_eV": 4.75, "gap_type": "indirect, but nearly direct", "valence_top_at": "near k = (0.13, −0.07, 0.4)", "conduction_bottom_at": "Γ", "least_direct_gap_eV": 4.77, "least_direct_gap_at": "Γ", "band_gap_with_spin_orbit_eV": 4.75}, "structure": {"cell": {"a": 13.945, "c": 9.292}, "sites": [["Li", "18f", 0.0216, 0.2105, 0.2453], ["Ga", "18f", 0.0168, 0.2125, 0.9184], ["Ge", "18f", 0.0222, 0.2159, 0.5814], ["O", "18f", -0.0058, 0.6605, 0.7633], ["O", "18f", 0.0805, 0.2073, 0.743], ["O", "18f", 0.0966, 0.2203, 0.0744], ["O", "18f", 0.0948, 0.2071, 0.4297]], "relaxed_in": "r²SCAN", "starting_structure": "a measured one from the Crystallography Open Database"}, "ground_state": {"method": "r²SCAN", "program": "dft", "energy_above_hull_meV_per_atom": 32, "band_gap_eV": 3.56, "magnetic_order": "none"}, "notes_on_the_results": {"notes": ["At their nearest, the two edges' k-points lie 0.28 Å⁻¹ apart.", "Spin–orbit coupling doesn't change the gap in r²SCAN on this structure, and so is taken not to change HSE06's.", "The remaining notes are on the crystal's structure and ground state.", "The crystal lies 32 meV per atom above another structure of this formula, one built by analogy with a form of LiGaSiO₄, in space group R3."]}, "run_times": {"this_property": ["HSE06 single point with band energies (42 atoms, 3×3×3 k-mesh, bands at 4 k-points): 75 s on 16 vCPUs (AMD EPYC).", "r²SCAN+SOC single point with band energies (42 atoms, 3×3×3 k-mesh, with a search for the band edges over many further k-points): 26 s on 16 vCPUs (AMD EPYC).", "Together these used 27 vCPU-minutes.", "Of these, the runs added for a study of the band edges with spin–orbit coupling (methods run: r²SCAN+SOC) used 6.9 vCPU-minutes.", "A calculation may also rest on runs that weren't added for it."]}}